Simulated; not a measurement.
{"formula": "YPd5Ga2", "space_group": "Immm", "property": "plasma frequency and Fermi velocity", "method": {"name": "r²SCAN", "program": "The DFT code and BoltzTraP2 26.3.1", "known_error": "In our tests on 28 metals, its plasma frequencies missed the measured ones by 13% in the median and were mostly too high, most of all in the magnets Fe and FeSn, at 1.7 and 2.6 times the measured."}, "notes": ["BoltzTraP2 interpolated the bands from 268 irreducible k-points. The sums over the Fermi surface are at 300 K, without spin–orbit coupling. The plasma frequency is Drude's, unscreened. All electrons are taken to have one mean free path λ, which isn't calculated. Correlations that make electrons heavier are left out."], "caution": "The crystal's structure or ground state is in some doubt; see the notes after the results.", "values": {"plasma_frequency_eV": 4.47, "rms_fermi_velocity_1e5_m_per_s": 5.49, "resistivity_times_mean_free_path_1e-16_ohm_m2": 14.7, "lowest_plasma_frequency_eV": 3.58, "highest_plasma_frequency_eV": 5.75, "resistivity_times_mean_free_path_along_best_axis_1e-16_ohm_m2": 9.24, "resistivity_times_mean_free_path_along_worst_axis_1e-16_ohm_m2": 21.7}, "structure": {"cell": {"a": 3.825, "b": 7.026, "c": 10.143}, "sites": [["Y", "2a", 0, 0, 0], ["Pd", "2d", 0.5, 0, 0.5], ["Pd", "8l", 0, 0.2018, 0.3605], ["Ga", "4j", 0.5, 0, 0.2578]], "relaxed_in": "r²SCAN", "starting_structure": "a calculated one from the Alexandria database"}, "ground_state": {"method": "r²SCAN", "program": "dft", "energy_above_hull_meV_per_atom": 95, "magnetic_order": "none"}, "notes_on_the_results": {"notes": ["The plasma frequency is 5.75 eV along b, 3.75 along a and 3.58 along c, with a root mean square of 4.47. On their own k-mesh, these sums have 0.43 states per eV and atom at the Fermi level.", "The resistivity times λ is 9.24 × 10⁻¹⁶ Ω m² along b, 20.2 along a and 21.7 along c, with a harmonic mean of 14.7.", "The remaining notes are on the crystal's structure and ground state.", "Another structure of this formula, one built by analogy with a form of YPd₅Al₂, in space group I4/mmm, lies 85 meV per atom below the crystal."]}, "run_times": {"this_property": ["r²SCAN single point with band energies (8 atoms, 320 k-points, bands at 98 k-points): 56 s on 4 vCPUs (Intel Xeon).", "r²SCAN single point with band energies, 2 runs (8 atoms, 320 k-points): 16 s (bands at 320 k-points) and 26 s (bands at 268 k-points) on 16 vCPUs (Intel Xeon).", "BoltzTraP2, band interpolation and Boltzmann transport, 2 runs (8 atoms, 4 bands): 7 s (268 irreducible k-points) and 9 s (98 irreducible k-points) on 4 vCPUs (AMD EPYC).", "Together these used 16 vCPU-minutes."]}}